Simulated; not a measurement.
{"formula": "Ga3AlSe4", "space_group": "P6_3mc", "property": "refractive index and optical absorption", "method": {"name": "r²SCAN+rVV10 by independent particles, moved to HSE06's gap, without excitons, local fields, phonons or spin–orbit coupling", "program": "dft", "known_error": "In our tests on 54 crystals with direct gaps over 1.2 eV, it missed the refractive index measured below the gap by 3% on average, while Abbe numbers were about a quarter too high, and absorption near the edge was often only half the measured."}, "notes": ["Local fields would lower the index and the absorption most for light polarised perpendicular to its layers. In our tests on four layered semiconductors, that index less the one within the layers was 0.2 to 0.6 too high, so a large birefringence may be half the real one, and a small one many times too small or of the wrong sign.", "The onsets share the error of HSE06's gap. In our tests on 150 semiconductors to which it gave 1 to 4 eV, HSE06 missed the measured gap by 0.3 eV on average, and was up to about 1 eV too narrow in ionic ones.", "The remaining notes are on the crystal's structure and ground state.", "The gap in r²SCAN+rVV10 is typically 20 to 30% too narrow, by our tests."], "caution": "Some of these results are doubtful; see the notes after them.", "values": {"refractive_index_at_long_wavelengths": 2.62, "electronic_permittivity": 6.88, "refractive_index_at_589_nm": 2.85, "refractive_index_at_589_nm_by_polarisation": {"across c": 2.84, "along c": 2.88}, "birefringence_at_long_wavelengths": 0.078, "birefringence_at_589_nm": 0.036, "abbe_number": null, "onset_of_direct_absorption_at_1_per_μm_eV": 2.37, "onset_above_band_gap_eV": 0.54, "onset_of_direct_absorption_at_10_per_μm_eV": 3.51, "direct_absorption_at_589_nm_per_μm": 0.24, "efficiency_of_an_ideal_solar_cell_0.5_μm_thick_by_direct_absorption_percent": 11.7}, "structure": {"cell": {"a": 3.752, "c": 32.324}, "sites": [["Ga", "2a", 0, 0, 0], ["Ga", "2a", 0, 0, 0.0752], ["Ga", "2b", "1/3", "2/3", 0.2487], ["Al", "2b", "1/3", "2/3", 0.3257], ["Se", "2a", 0, 0, 0.2125], ["Se", "2a", 0, 0, 0.3607], ["Se", "2b", "1/3", "2/3", 0.464], ["Se", "2b", "1/3", "2/3", 0.6109]], "relaxed_in": "r²SCAN+rVV10", "starting_structure": "a calculated one, made by putting other elements into a structure from the Materials Project or the Crystallography Open Database and relaxing it with the learned potential PET-OMat"}, "ground_state": {"method": "r²SCAN+rVV10", "program": "dft", "energy_above_hull_meV_per_atom": 17, "magnetic_order": "none"}, "notes_on_the_results": {"notes": ["Every transition is moved up by 0.41 eV, which makes the least direct gap 2.09 eV, as in HSE06. The band gap in HSE06 is 1.83 eV, and without phonons nothing is absorbed between the two.", "The transition across r²SCAN+rVV10's least direct gap, at Γ, is allowed: its Kane energy 2|p|²/m is 2.79 eV, as a mean over polarisations (0.00 across c and 8.4 along c).", "Some polarisation reaches 1 per μm at 2.12 eV, and at 3.21 eV all of them do, a spread of 1.09 eV. By axis, it is first reached at 3.21 eV across c and 2.12 eV along c.", "Up to 9 eV, the mean ε₂, smoothed, has a peak of 16 at 5.3 eV.", "Light of 589 nm lies above the direct gap, so the index there is the real part of a complex one, which we haven't tested and which can change fast with the wavelength. The mean index rises by 0.1573 from 656 to 486 nm, for an Abbe number of 11.8, which doesn't count, since the crystal absorbs at or near those wavelengths.", "Sunlight (AM1.5G) offers 18.9 mA/cm² above the band gap of 1.83 eV, of which a film 500 nm thick on a mirror, with no reflection at its front, absorbs 8.5 by direct transitions. With only the radiative loss of a perfect absorber with that gap, a film's efficiency would be 11.7%."]}, "run_times": {"this_property": ["HSE06 single point with band energies (16 atoms, 49 k-points, bands at 6 k-points): 65 s on 16 vCPUs (AMD EPYC).", "r²SCAN+rVV10 single point with independent-particle optics, 2 runs (16 atoms, 64 k-points): 54 s (1 k-point for the optics, 28 empty bands) and 13 min (73 empty bands) on 4 vCPUs (AMD EPYC).", "Together these used 72 vCPU-minutes."]}}